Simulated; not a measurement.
{"formula": "KPb2(CO3)2F", "space_group": "P6_3/mmc", "property": "relaxed structure and formation energy", "method": {"name": "r²SCAN+rVV10", "program": "dft", "known_error": "On layered crystals in our tests, it missed measured formation enthalpies by 0.08 eV per atom and volumes by 1.9% on average. Its competing phases and elements may have used any of our builds. Put on one zero, their energies agreed within 0.13 meV per atom in nine of ten, but about one magnetic run in fifty ended in another state."}, "notes": ["A learned potential took the relaxation's first steps, and DFT finished it. No distortion of lower symmetry was looked for, except any that an order of spins or orbitals brings, so the crystal may be unstable against one.", "The values with spin–orbit coupling rest on a further run, with no atom moved. All the others leave it out. In our tests on four compounds of Pb, formation energies lay 0.12 eV per atom below measured enthalpies on average without the coupling, and 0.03 below with it.", "The hull is built from a list of measured and predicted phases of these elements, in the same method. Most of those were relaxed by a learned potential and then loosely by DFT, which in a few left the potential's cell as it was.", "Without spin–orbit coupling, which lowers free atoms of Tl, Pb, Bi and Po, the cohesive energy is too high.", "The formation energy is relative to bcc K, fcc Pb, graphite, O₂ molecules and F₂ molecules.", "Our list of phases has no other structure of this formula, so none was compared.", "The gap in r²SCAN+rVV10 is typically 20 to 30% too narrow, by our tests.", "With spin–orbit coupling a gap in r²SCAN+rVV10 is usually too narrow, so it needn't be nearer the real one than the gap without."], "values": {"formation_energy_eV_per_atom": -1.804, "energy_above_hull_meV_per_atom": 0, "cohesive_energy_eV_per_atom": 5.18, "band_gap_eV": 3.69, "gap_is_direct": false, "least_direct_gap_eV": 3.81, "density_g_per_cm3": 5.94, "volume_Å3_per_atom": 13.8, "magnetic_order": "none", "formation_energy_with_spin_orbit_eV_per_atom": -1.746, "band_gap_with_spin_orbit_eV": 3.36, "least_direct_gap_with_spin_orbit_eV": 3.51, "dimensions_of_bonding": 2, "is_polar": false, "nearest_neighbours_Å": {"C–O": 1.29, "Pb–F": 2.33, "K–O": 2.66}, "neighbours": {"K": "6 O at 2.66 Å and 3 F at 3.04 Å", "Pb": "1 F at 2.33 Å and 6 O at 2.67 Å [3 more O at 3.10 Å]", "C": "3 O at 1.29 Å", "O": "1 C at 1.29 Å, 1 K at 2.66 Å and 2 Pb at 2.67 Å", "F": "2 Pb at 2.33 Å (180° apart) and 3 K at 3.04 Å"}, "shortest_distances_of_other_pairs_Å": {"Pb–Pb": 3.76, "K–Pb": 3.84}, "lowest_mixture_of_other_formulas": [{"formula": "K2Pb3(CO3)3F2", "space_group": "P6_3/mmc", "share_of_atoms": 0.792, "formation_energy_eV_per_atom": -1.863, "structure_is_from": "the Materials Project"}, {"formula": "PbCO3", "space_group": "Pnma", "share_of_atoms": 0.208, "formation_energy_eV_per_atom": -1.531, "structure_is_from": "the Materials Project"}], "energy_above_that_mixture_meV_per_atom": -10}, "measured": ["Measured at an unlisted temperature: a = 5.300 Å and c = 13.930 Å (Tran and Halasyamani, Inorganic Chemistry, 2013; COD 4333990). The relaxed volume is 2.3% smaller. In the measured cell, the relaxed fractional coordinates put every atom within 0.04 Å of its measured place.", "Measured: band gap 3.9 eV (UV-vis absorption edge).", "Measured: density 5.807 g/cm³ (X-ray density).", "Measured: volume 14.12 Å³/atom (296 K, diffraction)."], "structure": {"cell": {"a": 5.272, "c": 13.755}, "sites": [["K", "2c", "1/3", "2/3", 0.25], ["Pb", "4f", "1/3", "2/3", 0.5803], ["C", "4e", 0, 0, 0.1057], ["O", "12k", 0.141, 0.282, 0.1052], ["F", "2d", "1/3", "2/3", 0.75]], "relaxed_in": "r²SCAN+rVV10", "before_relaxation": {"source": "a measured one from the Crystallography Open Database", "space_group": "P6_3/mmc", "cell": {"a": 5.3, "c": 13.93}, "sites": [["K", "2c", "1/3", "2/3", 0.25], ["Pb", "4f", "1/3", "2/3", 0.5826], ["C", "4e", 0, 0, 0.1074], ["O", "12k", 0.1391, 0.2782, 0.1065], ["F", "2d", "1/3", "2/3", 0.75]]}}, "notes_on_the_results": {"notes": ["Through its 6 O and 1 F, Pb shares edges with 3 C, and corners with 7 Pb. Through its 3 O, C shares edges with 3 Pb. That count leaves out K.", "The strongest bonds, judged by their lengths, form layers, and the shortest contact between those is C–C at 2.91 Å.", "The relaxed crystal is itself among the listed phases, one from the Materials Project, and the Materials Project or the COD lists a sample in its space group.", "No moments survive from a start with parallel spins.", "The band gap is indirect, from a point near k = (0.43, 0.14, 0) to Γ. The least direct gap lies at Γ. Here k is in the reciprocal axes of the conventional cell."]}, "run_times": {"relaxation_and_ground_state": ["r²SCAN+rVV10 single point, 2 runs (24 atoms): 7 s (32 k-points) and 39 s (50 k-points, spin-polarised) on 4 vCPUs (AMD EPYC).", "r²SCAN+rVV10 relaxation, 2 runs (24 atoms): 24 s (50 k-points, 8 steps) and 25 s (147 k-points, 2 steps) on 4 vCPUs (Intel Xeon).", "r²SCAN+rVV10 single point with band energies (24 atoms, 50 k-points, bands at 39 k-points): 8 s on 16 vCPUs (Intel Xeon).", "r²SCAN+rVV10 single point with band energies, 2 runs (24 atoms, 50 k-points): 13 s (bands at 14 k-points) and 16 s (bands at 17 k-points) on 4 vCPUs (Intel Xeon 6975P-C).", "r²SCAN+rVV10+SOC single point with band energies (24 atoms, 32 k-points, bands at 10 k-points): 26 s on 4 vCPUs (Intel Xeon 6975P-C).", "r²SCAN+rVV10+SOC single point with band energies (24 atoms, 32 k-points, with a search for the band edges over many further k-points): 10 s on 16 vCPUs (AMD EPYC).", "Together these used 15 vCPU-minutes."]}}